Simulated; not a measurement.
{"material": "amorphous Si₆₅N₂₅H₁₀ at 2.243 g/cm³", "nominal_atomic_percent": {"H": 10.0, "N": 25.0, "Si": 65.0}, "how_its_cells_were_made": "Learned potentials (NEPs) cooled 6 melts of about 108 atoms (starting temperature 3100 to 3500 K) at 6.8 to 27 K/ps, at the stated density. Of several coolings of each, the amorphous one of lowest energy was annealed by the learned potential PET-MAD. The amorphous ones were 6 from NEP89. VASP, in r²SCAN+rVV10 without spin, then relaxed each glass's atoms at 0 K. Springs hindered gas molecules from forming while it was hot. The density is an input. So fast a quench leaves far more dangling bonds than a real film has, and the composition may really crystallise or unmix.", "cell": "Number 3 of 6. One cell's values scatter about the glass's.", "atoms_in_the_cell": {"H": 11, "N": 27, "Si": 70}, "structure": {"method": "A learned potential's quench, last relaxed in r²SCAN+rVV10 by our DFT code.", "cubic_cell_side_angstrom": 12.036, "positions_angstrom": {"H": [[5.3, 3.32, 8.24], [5.88, 4.88, 0.48], [8.24, 3.57, 8.7], [4.38, 4.48, 5.35], [10.38, 0.65, 6.57], [5.8, 3.78, 10.54], [6.4, 11.87, 6.59], [3.03, 3.1, 5.43], [3.97, 10.78, 6.82], [8.67, 4.22, 5.3], [8.47, 1.19, 9.96]], "N": [[1.36, 4.56, 2.19], [10.02, 5.29, 7.94], [8.77, 3.56, 2.75], [10.81, 4.56, 0.84], [6.23, 0.37, 3.92], [8.67, 1.65, 4.8], [6.25, 2.57, 1.76], [8.86, 5.25, 10.7], [2.1, 11.8, 8.37], [3.01, 1.58, 10.54], [2.54, 0.58, 5.6], [8.34, 0.69, 2.22], [1.12, 3.75, 11.42], [6.4, 5.94, 4.79], [10.5, 3.52, 10.21], [0.63, 4.47, 8.71], [3.96, 1.73, 3.13], [3.55, 11.02, 3.44], [8.35, 10.89, 5.01], [6.36, 3.17, 4.32], [4.49, 4.71, 2.78], [3.72, 3.27, 0.59], [2.82, 5.32, 7.12], [0.4, 1.65, 9.7], [3.31, 4.24, 9.77], [2.37, 2.49, 7.85], [8.81, 2.66, 0.14]], "Si": [[2.8, 5.31, 3.01], [8.11, 3.23, 4.36], [5.67, 1.89, 3.32], [10.83, 6.36, 3.76], [0.13, 3.36, 9.99], [9.72, 4.06, 11.66], [7.03, 10.55, 6.27], [8.65, 6.96, 10.57], [6.01, 11.45, 11.88], [2.36, 5.67, 5.4], [3.24, 7.99, 5.38], [2.48, 8.16, 11.31], [2.02, 1.31, 9.1], [0.54, 4.88, 0.62], [11.35, 10.38, 9.78], [2.11, 2.19, 6.16], [0.07, 2.96, 5.26], [2.82, 3.26, 11.14], [7.81, 9.72, 8.39], [9.25, 7.54, 5.07], [9.35, 4.4, 9.24], [10.37, 4.28, 2.52], [5.55, 9.11, 5.13], [9.21, 9.54, 1.03], [10.33, 1.34, 5.25], [2.84, 0.49, 3.85], [3.75, 0.4, 11.68], [0.22, 7.98, 2.61], [3.36, 9.82, 2.09], [5.04, 4.26, 9.36], [10.51, 8.47, 11.25], [2.32, 4.19, 8.32], [1.37, 9.22, 6.16], [8.24, 11.73, 0.74], [2.57, 7.76, 3.01], [5.16, 3.92, 1.33], [11.72, 5.58, 7.7], [0.47, 7.29, 0.27], [0.41, 3.23, 2.98], [9.23, 1.19, 11.25], [7.98, 0.28, 3.96], [1.7, 10.47, 9.48], [8.03, 2.39, 1.66], [5.65, 9.93, 1.58], [2.56, 11.27, 6.76], [5.39, 4.62, 4.28], [5.48, 6.48, 8.73], [6.88, 7.74, 11.8], [2.41, 10.5, 11.89], [11.44, 0.55, 10.72], [4.86, 7.86, 10.64], [5.32, 10.9, 3.6], [2.02, 8.21, 8.98], [0.46, 11.59, 0.61], [11.88, 10.02, 4.56], [1.1, 1.08, 2.3], [3.27, 1.8, 1.5], [6.72, 5.44, 6.51], [7.34, 8.34, 1.93], [11.44, 0.01, 3.63], [7.65, 7.43, 8.48], [12.03, 7.98, 7.81], [11.18, 10.19, 2.1], [6.43, 9.7, 10.39], [10.18, 9.61, 7.89], [3.49, 6.93, 7.54], [8.88, 6.25, 6.97], [7.02, 7.49, 4.22], [9.73, 9.86, 5.49], [0.07, 5.29, 5.45]]}}, "density": {"method": "It's an input.", "g_per_cm3": 2.24}, "pressure": {"method": "The static pressure at that density, in r²SCAN+rVV10 by our DFT code.", "known_error": "It was within 1.5 GPa of VASP's in 19 films. It depends on the quench, and isn't a prediction of a deposited film's stress.", "gpa": -3.5}, "thermal_conductivity": {"method": "Calculated by the harmonic theory of Allen and Feldman, in r²SCAN+rVV10 without spin, by our plane-wave PAW DFT code. That relaxed the cell's atoms again at its volume, to 0.003 eV/Å, and found its force constants by perturbation theory, at 500 eV and the k-point (¼, ¼, ¼). They were interpolated to 4×4×4 wavevectors. The long-ranged forces of the Born charges are left out in this cell, where the filled and empty levels at that k-point, which may be a defect's, lie within 0.5 eV, and the levels there are smeared by 0.05 eV. A mode's diffusivity sums its couplings to the others by the heat flux, and we gave that sum's delta function a Gaussian's standard deviation of 1.3 meV, which is four spacings of the lower half of the modes. The modes have Bose–Einstein statistics, and the structure is frozen at every temperature. Anharmonicity, the long free paths of sound waves, any electrons' heat and a film's interfaces are left out.", "known_error": "It failed its check, and can read far too low. For 17 films of silicon nitride, silicon and carbon at room temperature, it gave a median 0.7 of the measured value, and 0.4 to 1.0 for eight in ten. It told them apart no better than one constant does. Hydrogenated silicon came out at a third of the measured value, and a bulk diamond-like carbon at under a tenth. Three carbon films read 0.8 to 1.5 at room temperature, and 0.4 to 0.9 at 100 K.", "cautions": ["Some of these results are doubtful; see the notes after them."], "at_300_k_w_per_m_k": 0.69, "along_x_y_and_z_at_300_k_w_per_m_k": [0.685, 0.685, 0.701], "by_temperature_w_per_m_k": {"100 K": 0.371, "150 K": 0.512, "200 K": 0.599, "250 K": 0.654, "300 K": 0.69, "400 K": 0.733, "500 K": 0.755, "600 K": 0.769}, "notes_on_the_results": {"cautions": ["In this cell, halving or doubling the Gaussian changes the value at 100 K by 12%."]}}, "run_times": ["r²SCAN+rVV10 relaxation, perturbation theory and Allen–Feldman sums in our DFT code (108 atoms): 703 s on 16 vCPUs (AMD EPYC)."]}